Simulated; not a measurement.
{"formula": "Ba2ZnRuO6", "space_group": "Fm-3m", "property": "band gap", "method": {"name": "HSE06, without phonons or spin–orbit coupling", "program": "The DFT code, with its own PAW data", "known_error": "In our one test on a magnet of a 4d or 5d metal HSE06's gap was about 2 eV wider than the measured one, and in 44 magnetic insulators of 3d metals it missed by 0.7 eV on average."}, "notes": ["The remaining notes are on the crystal's structure and ground state.", "Without a U, r²SCAN can turn an insulating oxide or halide with moments into a metal.", "r²SCAN can give a metal moments that are too large, or that the real one lacks, and can choose the wrong order."], "caution": "Some of these results are doubtful; see the notes after them.", "values": {"band_gap_eV": 0.84, "gap_type": null, "least_direct_gap_eV": null}, "structure": {"cell": {"a": 8.068}, "sites": [["Ba", "8c", 0.25, 0.25, 0.25], ["Zn", "4a", 0, 0, 0], ["Ru", "4b", 0.5, 0.5, 0.5], ["O", "24e", 0.261, 0, 0]], "relaxed_in": "r²SCAN", "starting_structure": "a calculated one from the Alexandria database"}, "ground_state": {"method": "r²SCAN", "program": "dft", "energy_above_hull_meV_per_atom": 12, "band_gap_eV": 0.0, "magnetic_order": "ferromagnetic"}, "notes_on_the_results": {"notes": ["By itself the majority spin has a gap of 0.84 eV, and the minority spin one of 1.83.", "The band edges were sought over the whole zone, but the least direct gap wasn't.", "HSE06's state is the lowest that the DFT code found in a search among other orbitals, spin states and valences, in the ground state's cell and magnetic order.", "It lies 26 meV per atom below the state that HSE06 reaches without a search, which has no gap.", "Its electrons have less symmetry than the structure, which wasn't relaxed in that state.", "A distortion would probably widen the gap.", "The search can miss a lower state, and doesn't try orders of the charges or orbitals that need a larger cell.", "The gap is from a k-mesh of 125 points, and changes by under 1% on one of 343.", "HSE06 can hold up moments and open a false gap in a compound of a 4d or 5d metal that is really a metal, as many ruthenates and molybdates are.", "The structure was relaxed as a metal's, since r²SCAN leaves it no gap.", "The remaining notes are on the crystal's structure and ground state.", "The Ru ions lie on a symmetry axis and, by a rough count from the net moment, may have their d level partly filled. Uniform strains that split it led to no clearly lower state, but no run started from a Jahn–Teller distortion that alternates from ion to ion. So r²SCAN could have missed a gap that needs such a distortion, or an order of the orbitals or charges.", "The ground state leaves out spin–orbit coupling, which is strong on Ru, and can change or remove the moments, and with them the order and any gap."]}, "run_times": {"this_property": ["HSE06 single point (10 atoms, 5×5×5 k-mesh, spin-polarised): 35 s on 16 vCPUs (Intel Xeon).", "HSE06 search for a lower state of the electrons (10 atoms, 5×5×5 k-mesh, spin-polarised): 11 min on 16 vCPUs (Intel Xeon).", "HSE06 single point with a search for the band edges (10 atoms, 5×5×5 k-mesh, spin-polarised): 27 s on 16 vCPUs (Intel Xeon).", "HSE06 single point with a search for the band edges, on a denser k-mesh (10 atoms, 7×7×7 k-mesh, spin-polarised): 53 s on 16 vCPUs (Intel Xeon).", "Together these used 3.6 vCPU-hours."]}}